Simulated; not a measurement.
{"formula": "CdCr2Se4", "space_group": "Fd-3m", "property": "the electronic and static permittivities, Born charges and optical vibrations at Γ", "method": {"name": "the dielectric response, starting from the crystal as relaxed in revPBE+D3", "program": "our DFT code", "run_in": "revPBE+D3", "as_run": ["Our DFT code calculated the response to a field and the vibrations at Γ by perturbation theory in revPBE+D3, for the relaxed crystal, in its magnetic order. The k-mesh may be coarse for the vibrations. It wasn't refined further, since a small error in their forces would change the static permittivity by under 4%."], "by_quantity": ["birefringence: revPBE+D3, of the electrons alone, at long wavelengths; in size", "refractive index: revPBE+D3, of the electrons alone, at long wavelengths"], "in_general": "Perturbation theory gives the electronic permittivity and, except in most magnets, the Born charges. Where it can't take the ground state's functional, another stands in. Harmonic vibrations give the ions' part. Against measurements, r²SCAN's electronic permittivity was typically 5% off (HSE06's 2%), at worst 31% high or 66% low, and the top frequency 3%. Across 120 crystals, r²SCAN's static permittivity was typically 4% off below 20, and 21% above. Our DFT code gives the electrons' response and force constants. A repeat uses VASP. Our own scripts take slopes where runs give only forces or Berry phases, impose symmetry and sum rules, find the modes, and apply Gonze and Lee's formulas.", "caveats": ["In our tests r²SCAN's ε∞ was 7% above measurement in GaAs, but 29% in Cu₂O, whose band edge has d states."]}, "caution": "Some of these results are doubtful; see the notes after them.", "values": {"electronic_permittivity": 12.24, "static_permittivity": 14.6, "refractive_index": 3.499, "birefringence": 0, "lowest_optical_vibration_at_Γ_in_cm⁻¹": 75, "highest_vibration_at_Γ_without_the_longitudinal_shift_in_cm⁻¹": 308, "highest_vibration_at_Γ_with_the_longitudinal_shift_in_cm⁻¹": 308}, "structure": {"origin_choice": 2, "cell": {"a": 10.637}, "sites": [["Cd", "8a", 0.125, 0.125, 0.125], ["Cr", "16d", 0.5, 0.5, 0.5], ["Se", "32e", 0.2646, 0.2646, 0.2646]], "relaxed_in": "revPBE+D3", "starting_structure": "a measured one from the Crystallography Open Database"}, "notes_on_the_results": {"notes": ["Our DFT code calculated the response to a field and the vibrations at Γ by perturbation theory in revPBE+D3, for the relaxed crystal, in its magnetic order. The k-mesh may be coarse for the vibrations. It wasn't refined further, since a small error in their forces would change the static permittivity by under 4%.", "Electronic permittivity ε∞, with the ions held: 12.24. Well below the gap and above the vibrations, the mean gives a refractive index of 3.499. In revPBE+D3, whose gaps are usually too narrow, the least direct gap is only 0.43 eV, so the index and the figures that follow from it may be too large. In our tests r²SCAN's ε∞ was 7% above measurement in GaAs, but 29% in Cu₂O, whose band edge has d states.", "Born charges in e, as means over directions: Cd +2.23, Cr +1.95 (principal values +1.16, +1.16 and +3.53), Se −1.53.", "Static permittivity, with the ions free and the cell held: 14.6. Of the 2.31 that the ions add to the mean, 1.41 comes from the vibration at 270 cm⁻¹ (kinetic energy 75% Cr and 25% Se), 0.65 from that at 75 cm⁻¹ (45% Cd, 43% Se and 12% Cr) and 0.24 from that at 198 cm⁻¹ (47% Se, 33% Cd and 20% Cr). The polar vibrations' mean frequency, weighted by what each adds and taken over inverse squares, is 127 cm⁻¹.", "Optical vibrations at Γ, without the longitudinal shift, in cm⁻¹: 75* (×3), 81 (×3), 85 (×3), 139 (×2), 142 (×3), 153 (×2), 170 (×3), 198* (×3), 218, 229 (×3), 241, 246 (×2), 248 (×3), 270* (×3), 290* (×3), 308. Those marked * are infrared-active. The lowest one's kinetic energy is 45% Cd, 43% Se and 12% Cr, and the highest one's 88% Cr and 12% Se. With the field that a long polar wave brings, the polar vibrations reach 291 cm⁻¹ at most, so the highest frequency is still the 308 of one that isn't polar."], "on_the_method": {"caveats": ["In revPBE+D3, whose gaps are usually too narrow, the least direct gap is only 0.43 eV, so the index and the figures that follow from it may be too large.", "D3's coefficients change steeply with this crystal's size, which may have given it a false cell, energy, modulus or magnetic order."]}}, "run_times": {"this_calculation": ["Our DFT code, revPBE+D3 DFPT Γ-point phonons, permittivity and Born charges with their ground state (14 atoms, 5×5×5 k-mesh, 10×10×10 k-mesh for the field's response in a reduced basis, spin-polarised): 8.1 min on 16 vCPUs (Intel Xeon)."]}}